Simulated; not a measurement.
{"material": "amorphous Si₅₀N₃₉H₁₁ at 2.552 g/cm³", "nominal_atomic_percent": {"H": 11.0, "N": 39.0, "Si": 50.0}, "how_its_cells_were_made": "Learned potentials (NEPs) cooled 6 melts of about 108 atoms (starting temperature 3600 to 4000 K) at 7.9 to 35 K/ps, at the stated density. Of several coolings of each, the amorphous one of lowest energy was annealed by the learned potential PET-MAD. The amorphous ones were 5 from NEP89 and 1 from the NEP fitted to PBEsol. VASP, in r²SCAN+rVV10 without spin, then relaxed each glass's atoms at 0 K. Springs hindered gas molecules from forming while it was hot. The density is an input. So fast a quench leaves far more dangling bonds than a real film has, and the composition may really crystallise or unmix.", "cell": "Number 3 of 6. One cell's values scatter about the glass's.", "atoms_in_the_cell": {"H": 12, "N": 42, "Si": 54}, "structure": {"method": "A learned potential's quench, last relaxed in r²SCAN+rVV10 by our DFT code.", "cubic_cell_side_angstrom": 11.127, "positions_angstrom": {"H": [[10.05, 2.99, 5.37], [10.88, 3.8, 7.36], [0.05, 0.44, 6.33], [2.19, 1.96, 4.67], [2.73, 4.7, 1.19], [4.94, 4.25, 3.32], [6.96, 6.62, 5.57], [3.6, 1.84, 9.54], [0.84, 6.25, 2.07], [2.28, 10.83, 2.28], [0.39, 7.66, 0.77], [1.15, 4.06, 5.95]], "N": [[7.09, 9.03, 3.19], [0.09, 7.88, 7.07], [5.15, 7.73, 9.41], [7.88, 4.31, 4.78], [1.76, 4.18, 3.43], [10.92, 3.97, 1.21], [4.05, 0.65, 7.2], [8.82, 4.48, 10.31], [10.29, 4.96, 3.61], [4.74, 10.53, 4.93], [9.23, 2.41, 2.98], [4.27, 3.38, 7.64], [10.87, 5.85, 9.93], [10.78, 0.49, 8.94], [5.25, 10.89, 2.14], [8.09, 0.05, 1.83], [8.99, 10.15, 10.58], [4.18, 6.05, 7.42], [9.14, 9.51, 7.87], [1.78, 10.21, 7.84], [1.7, 1.98, 7.78], [2.39, 9.24, 0.29], [6.52, 2.28, 2.61], [6.81, 9.79, 9.01], [11.0, 10.19, 1.27], [0.1, 8.98, 9.67], [4.02, 10.35, 9.59], [4.96, 2.38, 5.09], [6.4, 9.14, 0.3], [0.81, 1.71, 2.44], [9.31, 8.99, 5.14], [1.58, 0.67, 11.0], [4.11, 4.95, 10.1], [8.07, 7.36, 10.18], [10.11, 1.42, 0.45], [2.24, 7.5, 8.77], [4.17, 8.93, 7.21], [0.24, 3.07, 9.83], [6.85, 9.2, 6.09], [7.81, 0.37, 4.6], [3.7, 2.03, 2.56], [1.93, 4.76, 8.42]], "Si": [[0.86, 3.43, 8.25], [2.91, 5.66, 0.07], [3.9, 7.53, 8.2], [1.42, 6.04, 9.49], [10.02, 10.11, 9.2], [3.66, 4.75, 8.45], [7.39, 0.93, 6.36], [1.12, 0.28, 1.55], [4.32, 10.13, 3.35], [1.08, 8.66, 8.29], [4.62, 7.3, 4.34], [9.48, 10.98, 0.84], [0.18, 1.43, 10.28], [8.15, 6.32, 7.45], [9.53, 8.22, 6.75], [6.61, 6.67, 9.25], [6.3, 2.71, 0.82], [0.47, 4.89, 2.49], [1.85, 4.99, 5.04], [7.88, 1.29, 3.09], [7.8, 9.71, 4.68], [5.24, 3.71, 6.21], [3.42, 1.98, 8.07], [10.51, 4.28, 10.68], [9.15, 6.05, 9.53], [5.15, 9.02, 5.79], [0.74, 7.23, 5.54], [10.48, 2.42, 1.8], [7.52, 3.3, 9.88], [3.31, 7.84, 0.95], [7.69, 6.01, 4.41], [5.14, 0.84, 5.86], [5.07, 2.77, 3.41], [9.37, 3.62, 4.22], [9.89, 6.5, 4.28], [5.81, 4.86, 10.62], [2.92, 8.28, 3.17], [4.03, 5.58, 5.71], [6.73, 10.08, 1.84], [2.14, 2.46, 3.28], [6.47, 7.36, 2.96], [3.48, 10.33, 7.9], [0.78, 0.51, 7.61], [7.79, 9.03, 10.26], [10.53, 8.64, 3.86], [7.52, 4.19, 6.56], [0.66, 8.99, 0.21], [3.03, 10.84, 10.95], [1.46, 9.3, 4.64], [8.54, 2.49, 7.74], [5.65, 7.36, 0.79], [5.4, 9.39, 9.82], [4.45, 1.1, 1.21], [7.52, 10.08, 7.48]]}}, "density": {"method": "It's an input.", "g_per_cm3": 2.55}, "pressure": {"method": "The static pressure at that density, in r²SCAN+rVV10 by our DFT code.", "known_error": "It was within 1.5 GPa of VASP's in 19 films. It depends on the quench, and isn't a prediction of a deposited film's stress.", "gpa": 0.2}, "thermal_conductivity": {"method": "Calculated by the harmonic theory of Allen and Feldman, in r²SCAN+rVV10 without spin, by our plane-wave PAW DFT code. That relaxed the cell's atoms again at its volume, to 0.003 eV/Å, and found its force constants by perturbation theory, at 500 eV and the k-point (¼, ¼, ¼). They were interpolated to 4×4×4 wavevectors. The long-ranged forces of the Born charges are left out in this cell, where the filled and empty levels at that k-point, which may be a defect's, lie within 0.5 eV, and the levels there are smeared by 0.05 eV. A mode's diffusivity sums its couplings to the others by the heat flux, and we gave that sum's delta function a Gaussian's standard deviation of 1.6 meV, which is four spacings of the lower half of the modes. The modes have Bose–Einstein statistics, and the structure is frozen at every temperature. Anharmonicity, the long free paths of sound waves, any electrons' heat and a film's interfaces are left out.", "known_error": "It failed its check, and can read far too low. For 17 films of silicon nitride, silicon and carbon at room temperature, it gave a median 0.7 of the measured value, and 0.4 to 1.0 for eight in ten. It told them apart no better than one constant does. Hydrogenated silicon came out at a third of the measured value, and a bulk diamond-like carbon at under a tenth. Three carbon films read 0.8 to 1.5 at room temperature, and 0.4 to 0.9 at 100 K.", "cautions": ["Some of these results are doubtful; see the notes after them."], "at_300_k_w_per_m_k": 0.93, "along_x_y_and_z_at_300_k_w_per_m_k": [0.995, 0.934, 0.861], "by_temperature_w_per_m_k": {"100 K": 0.414, "150 K": 0.62, "200 K": 0.762, "250 K": 0.861, "300 K": 0.93, "400 K": 1.02, "500 K": 1.07, "600 K": 1.1}, "notes_on_the_results": {"cautions": ["In this cell, halving or doubling the Gaussian changes the value at 100 K by 12%."]}}, "run_times": ["r²SCAN+rVV10 relaxation, perturbation theory and Allen–Feldman sums in our DFT code (108 atoms): 474 s on 16 vCPUs (AMD EPYC)."]}